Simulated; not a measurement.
{"formula": "K2CaCdBi2", "space_group": "Ibam", "property": "effective masses", "method": {"name": "r²SCAN+rVV10 without spin–orbit coupling or phonons, as the bare bands' conductivity masses, averaged over each edge's carriers at 300 K", "program": "The DFT code and BoltzTraP2 26.3.1", "known_error": "In our tests on two lead chalcogenides, of whose gaps spin–orbit coupling takes much, masses without it were about four times the measured ones or more."}, "notes": ["A carrier's mass is the harmonic mean over directions.", "The distance to the next band is the least at one k-point, among the states within 0.1 eV of the edge.", "The remaining notes are on the crystal's structure and ground state.", "The ground state's two gaps alone don't show whether spin–orbit coupling has inverted the bands.", "Without spin–orbit coupling, the gap in r²SCAN+rVV10 of a compound of Pb, Bi or Po can be far wider than the real one, as it is in PbTe and Bi₂Te₃.", "With spin–orbit coupling a gap in r²SCAN+rVV10 is usually too narrow, unless the bands are inverted, so it needn't be nearer the real one than the gap without."], "caution": "Some of these results are doubtful; see the notes after them.", "structure": {"cell": {"a": 7.149, "b": 16.673, "c": 7.306}, "sites": [["K", "8j", 0.2309, 0.3244, 0], ["Ca", "4a", 0, 0, 0.25], ["Cd", "4b", 0.5, 0, 0.25], ["Bi", "8j", 0.238, 0.6066, 0]], "relaxed_in": "r²SCAN+rVV10", "starting_structure": "a calculated one from the Alexandria database"}, "values": {"electron_mass_mₑ": 0.14, "electron_masses_by_direction_mₑ": {"along c": 0.11, "along b": 0.16, "along a": 0.16}, "electron_density_of_states_mass_mₑ": 0.13, "effective_density_of_conduction_states_at_300_K_per_cm3": 1.2e+18, "conduction_bottom_at": "Γ", "distance_to_the_next_conduction_band_eV": 0.44, "hole_mass_mₑ": 1.2, "hole_masses_by_direction_mₑ": {"along c": 0.66, "along a": 1.2, "along b": 30}, "hole_density_of_states_mass_mₑ": 2.4, "effective_density_of_valence_states_at_300_K_per_cm3": 9.3e+19, "valence_top_at": "Γ", "distance_to_the_next_valence_band_eV": 0.03}, "ground_state": {"method": "r²SCAN+rVV10", "program": "dft", "energy_above_hull_meV_per_atom": 2, "magnetic_order": "none"}, "notes_on_the_results": {"notes": ["Spin–orbit coupling, which is left out, takes much of HSE06's gap, so the real masses may be far from these, and even several times lighter.", "Spin–orbit coupling may invert these bands, which would make these masses false."]}, "run_times": {"this_property": ["r²SCAN+rVV10 single point with band energies, 6 runs (12 atoms, 72 k-points): from 11 s (bands at 30 k-points) to 38 s (bands at 320 k-points) on 16 vCPUs, summing to 2.1 min.", "BoltzTraP2, band interpolation and Boltzmann transport (12 atoms, 5 bands, 659 irreducible k-points): 15 s on 4 vCPUs (AMD EPYC).", "Together these used 35 vCPU-minutes."]}}